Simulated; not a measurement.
{"formula": "BaNi2P4", "space_group": "Immm", "property": "Seebeck coefficient against doping and temperature", "of": {"carriers": "holes"}, "method": {"name": "Boltzmann equation at a constant relaxation time, on r²SCAN's bands with spin–orbit coupling", "program": "The DFT code and BoltzTraP2 26.3.1", "known_error": "In our tests on six undoped semimetals at 300 K, it had the wrong sign in four, and missed the measured coefficients by 9 to 177 μV/K. In later tests with the DFT code on ScAs and WSi₂, whose bands overlap by over 1 eV, it had the right signs, and missed their small coefficients by up to 7 μV/K. Our only test on a doped crystal whose bands overlap by over 0.1 eV in r²SCAN was Cu₃SbSe₄, which is really a semiconductor, and there it missed measured coefficients by up to 340 μV/K."}, "notes": ["Each mass is that of one parabolic band with as many holes and the same conductivity or Seebeck coefficient. Those are of the holes alone, and count the undoped crystal's own among them.", "The values without an axis are for grains of all orientations side by side.", "While one sign of carrier conducts, the coefficient depends on how the relaxation time changes with energy, and not on its length. The second set of values has scattering in proportion to the density of states, which in doped crystals missed measurements by more, nearly always falling short, and sometimes had the wrong sign. Among undoped semimetals it had the measured sign in CoSi, NbP, NbAs, TaAs and ScAs, but on r²SCAN's bands not in Fe₂VAl.", "Doping only moves the Fermi level in the static crystal's bands, which is crude at 10²¹ per cm³. Phonon drag and polarons are left out, and whether the crystal can be so doped or so heated isn't calculated."], "caution": "Some of these results are doubtful; see the notes after them.", "values": {"net_doping_per_cm3": [1e+18, 1e+19, 1e+20, 1e+21], "seebeck_coefficient_microvolt_per_K": {"300 K": [6, 6, 6, 6], "600 K": [12, 12, 12, 13], "900 K": [16, 16, 17, 17]}, "seebeck_coefficient_with_scattering_by_density_of_states_microvolt_per_K": {"300 K": [0, 0, 0, -4], "600 K": [-3, -3, -4, -10], "900 K": [-5, -5, -5, -12]}, "seebeck_coefficient_by_axis_microvolt_per_K": {"a": {"300 K": [3, 3, 3, 3], "600 K": [7, 7, 7, 7], "900 K": [11, 11, 11, 11]}, "b": {"300 K": [5, 5, 5, 4], "600 K": [9, 9, 9, 7], "900 K": [13, 12, 12, 10]}, "c": {"300 K": [10, 10, 11, 14], "600 K": [20, 20, 21, 26], "900 K": [27, 27, 28, 33]}}, "conductivity_over_relaxation_time_1e18_per_ohm_m_s": {"300 K": [250, 250, 250, 270], "600 K": [250, 250, 250, 270], "900 K": [250, 250, 260, 270]}, "conductivity_over_relaxation_time_by_axis_1e18_per_ohm_m_s": {"a": {"300 K": [200, 200, 200, 200], "600 K": [200, 200, 200, 200], "900 K": [200, 200, 200, 200]}, "b": {"300 K": [350, 350, 350, 360], "600 K": [340, 340, 340, 360], "900 K": [340, 340, 340, 350]}, "c": {"300 K": [210, 210, 220, 240], "600 K": [220, 220, 220, 240], "900 K": [230, 230, 230, 250]}}, "undoped_seebeck_coefficient_microvolt_per_K": {"300 K": 6, "600 K": 12, "900 K": 16}, "undoped_seebeck_coefficient_with_scattering_by_density_of_states_microvolt_per_K": {"300 K": 0, "600 K": -3, "900 K": -5}, "undoped_seebeck_coefficient_by_axis_microvolt_per_K": {"a": {"300 K": 3, "600 K": 7, "900 K": 11}, "b": {"300 K": 5, "600 K": 9, "900 K": 13}, "c": {"300 K": 10, "600 K": 20, "900 K": 27}}, "undoped_conductivity_over_relaxation_time_1e18_per_ohm_m_s": {"300 K": 250, "600 K": 250, "900 K": 250}, "undoped_conductivity_over_relaxation_time_by_axis_1e18_per_ohm_m_s": {"a": {"300 K": 200, "600 K": 200, "900 K": 200}, "b": {"300 K": 350, "600 K": 340, "900 K": 340}, "c": {"300 K": 210, "600 K": 220, "900 K": 230}}, "undoped_carriers_of_each_sign_per_cm3": {"300 K": 2.3e+21, "600 K": 2.4e+21, "900 K": 2.5e+21}, "fermi_level_below_the_valence_band_top_eV": {"300 K": [0.57, 0.57, 0.58, 0.63], "600 K": [0.57, 0.57, 0.57, 0.63], "900 K": [0.56, 0.56, 0.57, 0.62]}, "conductivity_mass_in_electron_masses": {"300 K": [0.46, 0.46, 0.47, 0.5], "600 K": [0.48, 0.48, 0.48, 0.52], "900 K": [0.5, 0.5, 0.51, 0.55]}, "seebeck_mass_in_electron_masses": {"300 K": [1.2, 1.2, 1.2, 1.3], "600 K": [1.3, 1.3, 1.3, 1.3], "900 K": [1.3, 1.3, 1.3, 1.3]}, "highest_power_factor_over_relaxation_time_1e10_W_per_m_K2_s": {"300 K": 1.1, "600 K": 4.5, "900 K": 8.1}, "doping_at_that_power_factor_per_cm3": {"300 K": 1e+21, "600 K": 1e+21, "900 K": 1e+21}, "seebeck_coefficient_at_that_power_factor_microvolt_per_K": {"300 K": 6, "600 K": 13, "900 K": 17}, "overlap_of_these_bands_eV": 1.32}, "structure": {"cell": {"a": 5.805, "b": 6.389, "c": 6.623}, "sites": [["Ba", "2a", 0, 0, 0], ["Ni", "4f", 0.2301, 0.5, 0], ["P", "4h", 0, 0.2495, 0.5], ["P", "4j", 0.5, 0, 0.239]], "relaxed_in": "r²SCAN", "starting_structure": "a calculated one from the Materials Project"}, "ground_state": {"method": "r²SCAN", "program": "dft", "energy_above_hull_meV_per_atom": 0, "magnetic_order": "none"}, "notes_on_the_results": {"notes": ["The undoped crystal's own electrons and holes change the coefficient by 10 μV/K or more up to 10²¹ per cm³ at 300 K, up to 10²¹ at 600 K and up to 10²¹ at 900 K, and the second set's often at heavier doping and lower temperature too. Those values hang on the overlap, and on giving electrons and holes the same relaxation time. r²SCAN can close a real gap. HSE06 gives these bands no gap.", "The bands have an overlap of 1.32 eV, against an overlap of 1.29 eV without spin–orbit coupling. A narrow gap or an overlap can change much with the method, and these results with it.", "Within 0.3 eV of their top, the valence bands have maxima at a point near k = (0.69, 0, 0) (2 valleys) and at the zone-boundary point k = (0, 0.5, 0.5) (2 valleys, 0.15 eV lower). Here k is in the reciprocal axes of the conventional cell. Valleys with a barrier of under 15 meV between them count as one.", "BoltzTraP2 interpolated the bands from 844 k-points that symmetry leaves distinct, and misses further points in and around the overlap by about 6 meV.", "If the real crystal has a gap, even HSE06 may leave it too narrow or closed, since the structure was relaxed without one, which can move the bonds that set it.", "The undoped values hang on the overlap, and the coefficient above all on the assumption that electrons and holes have the same relaxation time. At 600 and 900 K the two sets disagree even in its sign, so the bands alone don't settle it.", "The highest power factor is sought among the dopings of 10¹⁷ to 10²¹ per cm³ that give the coefficient the carriers' own sign, and leave the Fermi level within 0.5 eV of the overlap. At 300, 600 and 900 K it is still rising at one of those limits. At 300, 600 and 900 K its coefficient is under 100 μV/K in size, so the carriers' own conduction of heat would leave a poor thermoelectric."]}, "run_times": {"this_property": ["r²SCAN+SOC single point with band energies, 4 runs (7 atoms, 500 k-points): from 13 s (bands at 58 k-points) to 31 s (bands at 267 k-points) on 16 vCPUs (AMD EPYC), summing to 1.7 min.", "BoltzTraP2, band interpolation and Boltzmann transport (7 atoms, 8 bands, 844 irreducible k-points): 32 s on 4 vCPUs (AMD EPYC).", "BoltzTraP2, band interpolation and search for valleys (7 atoms, 8 bands, 844 irreducible k-points): 28 s on 4 vCPUs (AMD EPYC).", "Together these used 31 vCPU-minutes."]}}